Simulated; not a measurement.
{"formula": "Ti2AlC", "space_group": "P6_3/mmc", "property": "the optical frequencies, with the atoms that move in each", "method": {"name": "lattice dynamics at Γ, starting from the crystal as relaxed in rev-vdW-DF2", "program": "VASP 6.6.1", "run_in": "rev-vdW-DF2", "as_run": ["VASP calculated the vibrations at Γ from displacements in rev-vdW-DF2, for the relaxed crystal."], "in_general": "The harmonic frequencies at the zone centre of the primitive cell are calculated in the ground state's own method and magnetic order, for a metal or an insulator. They leave out the longitudinal shift, anharmonicity and the rest of the zone, so they can't show that a crystal is stable. Against 15 or more crystals' measurements, r²SCAN's and HSE06's highest frequency was typically 2 or 3% off, more if soft. Our DFT code gives the force constants, or VASP the forces on displaced atoms, from which our own scripts take them. The scripts impose the crystal's symmetry and the acoustic sum rule, and find the modes."}, "notes": ["VASP calculated the vibrations at Γ from displacements in rev-vdW-DF2, for the relaxed crystal."], "structure": {"cell": {"a": 3.056, "c": 13.663}, "sites": [["Ti", "4f", "1/3", "2/3", 0.5837], ["Al", "2c", "1/3", "2/3", 0.25], ["C", "2a", 0, 0, 0]], "relaxed_in": "rev-vdW-DF2", "starting_structure": "a calculated one from the Materials Project"}, "values": {"lowest_optical_vibration_at_Γ_in_cm⁻¹": 97, "highest_vibration_at_Γ_without_the_longitudinal_shift_in_cm⁻¹": 649}, "notes_on_the_results": {"notes": ["Optical vibrations at Γ in cm⁻¹, each with the element that has the largest share of its kinetic energy: 97 (×2, 89% Ti), 149 (90% Ti), 149 (×2, 95% Al), 176 (×2, 80% Al), 253 (79% Al), 269 (×2, 95% Ti), 269 (×2, 100% Ti), 317 (80% Al), 360 (100% Ti), 396 (79% Ti), 595 (90% C), 603 (90% C), 649 (×2, 89% C), 649 (×2, 89% C).", "Each element's frequency in cm⁻¹, if one of its atoms moved in every primitive cell, all in step, with the other atoms held, as a root mean square over sites and directions: Ti 270, Al 210 and C 599. That leaves out the forces between an atom and its own copies, the nearest 3.1 Å away, so an atom that moved alone could be far faster. The root mean square of all the frequencies at Γ, with the three acoustic ones as zero, is 370 cm⁻¹."]}, "run_times": {"this_calculation": ["VASP, rev-vdW-DF2 forces in one displaced cell for Γ phonons, 5 runs (8 atoms, 1,024 k-points): 2.8 to 6.0 min each on 16 vCPUs (AMD EPYC), summing to 22 min."]}}